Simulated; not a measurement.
{"material": "amorphous SiO₂/largely crystalline HfO₂ with an oxide layer of 75% Ba and 25% Cs", "family": "dipole layers between amorphous silica and largely crystalline hafnia", "design": {"dopant": "Ba", "codopant": "Cs", "share": 25}, "added_cations_1e14_per_cm2": {"Ba": 5.44, "Cs": 1.81}, "method": "Learned potentials made this structure. NEP89 quenched the two films, and PET-MAD relaxed them, and then, with every mass set to 25 u, melted the middle of the stack at 5000 K, held it at 3200 K for 4.5 ps, cooled it to 1400 K in 9 ps and then to 100 K, and relaxed it. r²SCAN at 500 eV (PAW, Γ point, dipole correction) then relaxed it for up to 12 steps, towards 0.12 eV/Å. Atoms tagged 0 stayed where the potentials put them, and those tagged 2 moved as one body. The undoped stacks' and crystalline oxides' values were calculated beforehand in the DFT code, with the same PAW files. A threshold shift is the vacuum step of a blank, which is the same stack with a layer of HfO₂, less this stack's.", "check_against_measurements": "This method missed its check: for six elements, differences between mean shifts were 0.32 V off, where 0.25 was allowed and predicting no change gives 0.44. That supports a large change's direction, and not its size. The other quantities are unchecked. No measured shift was compared for Ba. No measured shift was compared for Cs.", "limits": "There is no silicon channel, gate metal or fixed charge, and the layer was put at the interface by hand. The potentials have no explicit long-range electrostatics. PET-MAD's energies favour large dipoles more than r²SCAN's do, so it probably exaggerates differences between layers. The slab's free faces can set its gap. The melt's height is fixed by an assumed volume for each oxide, which the added thickness mostly repeats.", "note": "This is one small glass. Its step scatters from glass to glass by 0.6 to 1.2 V, depending on the layer, so only the mean of many is a prediction. A state's shares are as the DFT code divides it among the atoms, and another division would give other shares.", "zero_of_the_shifts": "The blank only adds HfO₂ to HfO₂, which should shift nothing, yet its vacuum step lies 0.26 ± 0.05 V from that of the stack with no layer, for an unknown cause. So the zero of these shifts is unsure by about that much, and those from the blank were mostly more negative than the measured ones.", "threshold_shift_of_all_cells_V": {"mean": -1.542, "standard_error": 0.089, "cells": 127, "mean_from_the_stack_with_no_layer": -1.273}, "r2SCAN": {"vacuum_step_hafnia_less_silica_eV": -0.22, "slab_gap_eV": 3.986, "highest_filled_state_shares": {"O": 0.92, "Si": 0.03, "Hf": 0.0, "Ba": 0.04, "Cs": 0.0}, "lowest_empty_state_shares": {"O": 0.45, "Si": 0.0, "Hf": 0.55, "Ba": 0.0, "Cs": 0.0}, "threshold_shift_V": -1.069, "largest_force_left_eV_per_angstrom": 0.631, "dopants": {"Ba": {"effective_coordination_number": 5.15, "oxygen_bond_angstrom": 2.631, "share_of_its_oxygens_on_Si": 0.6, "share_of_its_oxygens_on_Hf": 0.5}, "Cs": {"effective_coordination_number": 5.63, "oxygen_bond_angstrom": 3.109, "share_of_its_oxygens_on_Si": 0.67, "share_of_its_oxygens_on_Hf": 0.42}}, "Si_O_Si_bridges": 42, "oxygens_on_one_Si": 12, "O_O_bonds": 0}, "structure_from_the_learned_potentials": {"cell_angstrom": [10.5, 10.5, 30.0], "elements": "O O O Si O Si Si Si Si O O O Si O O Si O O Si O Si O O Si O Si O Si O Si O O O O O Si O O Si O Si O O O O O O Si O O O O O O O Si O Si Si Si Si O Si O O O O O Si O O O O Hf O Hf Hf O O O O O O O O O Hf Hf O O O Hf O Hf O O O O Hf O Hf O O O Hf O Hf Hf O O O O Hf Hf Hf O Hf Hf O Hf O O O Hf Hf Hf O O O Hf O Hf O O O O O O O O Hf O O O Ba Ba O O Cs O O Ba Ba Ba Cs O Ba O O", "tags": "101001111001011111000011000010001111110101010010000100011110101101010100221221221222211121211122222122112111212212211112111122121221112121111222111111111111111", "positions_angstrom": [[3.1, 5.582, 9.962], [8.64, 5.703, 7.615], [2.116, 9.742, 9.201], [5.654, 4.928, 6.805], [6.681, 10.021, 8.915], [5.35, 0.314, 8.684], [0.62, 3.865, 12.11], [4.126, 6.687, 10.867], [1.77, 4.914, 9.34], [6.353, 4.644, 8.252], [8.553, 8.902, 7.497], [1.259, 2.374, 12.361], [1.719, 0.686, 8.596], [10.368, 6.838, 16.929], [9.506, 3.712, 12.217], [9.259, 10.201, 11.517], [4.766, 0.772, 10.131], [0.37, 10.399, 11.814], [2.967, 1.622, 6.027], [2.766, 3.223, 5.716], [8.082, 9.222, 8.994], [2.188, 3.916, 8.085], [7.806, 7.876, 9.894], [1.484, 1.037, 11.486], [8.873, 7.211, 5.468], [7.969, 4.474, 8.462], [9.904, 9.843, 5.456], [2.728, 4.519, 6.67], [6.934, 3.953, 12.389], [0.227, 0.651, 5.997], [0.451, 7.987, 6.838], [4.494, 1.259, 5.534], [8.558, 6.13, 11.802], [9.104, 10.136, 9.878], [8.163, 4.288, 10.021], [3.376, 8.791, 8.82], [1.433, 1.55, 9.926], [6.614, 7.876, 12.42], [8.563, 2.838, 6.074], [4.638, 2.081, 12.384], [8.208, 5.837, 6.044], [8.434, 0.696, 12.391], [2.876, 1.287, 7.621], [5.294, 10.065, 12.593], [8.455, 3.114, 7.688], [5.592, 3.574, 5.94], [3.327, 6.87, 12.221], [9.53, 8.482, 6.284], [0.432, 0.506, 7.613], [6.58, 5.996, 5.997], [1.726, 0.815, 5.335], [4.8, 8.1, 14.445], [4.114, 5.325, 6.931], [0.811, 6.047, 8.624], [7.326, 1.817, 5.659], [7.881, 7.58, 11.508], [7.029, 9.457, 14.517], [4.404, 0.635, 11.777], [5.872, 8.809, 13.54], [1.43, 6.865, 7.372], [9.231, 7.568, 17.78], [1.761, 5.754, 6.221], [8.209, 4.52, 11.666], [0.9, 4.277, 10.522], [8.563, 4.352, 5.388], [5.53, 6.004, 10.786], [5.712, 1.647, 7.772], [4.399, 9.708, 7.963], [5.797, 2.002, 6.202], [9.089, 8.616, 12.015], [2.737, 7.598, 8.002], [9.898, 2.016, 5.693], [8.211, 3.1, 22.852], [9.684, 10.099, 24.236], [9.17, 8.281, 21.521], [9.686, 3.1, 24.236], [1.847, 8.349, 23.133], [3.174, 8.215, 18.816], [0.48, 4.848, 24.604], [2.96, 6.599, 22.849], [6.465, 0.412, 18.468], [5.681, 6.601, 22.655], [8.539, 1.351, 24.665], [3.288, 4.85, 24.663], [8.209, 6.603, 22.852], [1.639, 8.611, 20.984], [8.646, 1.255, 18.136], [4.764, 1.732, 17.71], [0.48, 8.35, 24.607], [7.874, 0.912, 16.296], [5.68, 10.1, 22.655], [5.088, 7.739, 19.284], [5.188, 0.5, 16.126], [8.493, 6.734, 20.46], [0.434, 3.099, 22.648], [5.728, 1.349, 24.612], [2.962, 3.1, 22.848], [8.54, 8.352, 24.665], [4.434, 3.098, 24.239], [9.748, 2.09, 20.124], [7.098, 1.351, 23.14], [3.287, 1.35, 24.662], [1.422, 3.198, 18.604], [1.639, 0.214, 15.866], [7.099, 4.85, 23.138], [7.768, 2.985, 18.512], [1.045, 2.948, 20.448], [10.283, 9.536, 20.549], [0.431, 10.098, 22.649], [6.787, 8.104, 20.601], [0.432, 6.6, 22.65], [8.541, 4.852, 24.664], [2.774, 9.953, 19.976], [7.096, 8.351, 23.142], [1.849, 4.848, 23.133], [9.5, 4.91, 20.462], [4.625, 4.271, 20.738], [1.673, 1.427, 17.416], [7.103, 1.562, 21.061], [4.431, 10.099, 24.239], [1.0, 10.4, 18.958], [3.306, 2.564, 16.739], [2.405, 4.514, 20.97], [6.7, 10.246, 20.36], [1.848, 1.35, 23.132], [9.685, 6.6, 24.236], [8.629, 10.26, 19.608], [5.729, 4.849, 24.609], [6.814, 4.821, 20.984], [4.432, 6.598, 24.239], [5.684, 3.099, 22.654], [6.694, 9.725, 16.529], [2.04, 1.299, 20.995], [5.658, 8.275, 17.504], [3.287, 8.35, 24.661], [3.387, 0.518, 18.322], [0.48, 1.35, 24.604], [4.767, 9.604, 20.213], [4.518, 5.856, 19.611], [9.99, 7.855, 19.272], [8.176, 3.337, 20.394], [2.959, 10.1, 22.849], [8.208, 10.101, 22.852], [5.728, 8.35, 24.614], [6.715, 1.74, 13.878], [3.256, 8.899, 16.219], [10.21, 1.706, 17.042], [4.062, 8.165, 10.11], [3.916, 4.94, 14.244], [2.833, 0.228, 11.825], [8.61, 8.894, 17.044], [5.162, 3.632, 10.446], [1.596, 6.214, 19.13], [1.003, 7.244, 11.861], [9.639, 4.402, 15.781], [1.123, 4.988, 13.094], [9.868, 10.291, 15.024], [4.809, 2.921, 19.443], [8.035, 6.652, 18.47]]}, "structure_after_r2SCAN": {"cell_angstrom": [10.5, 10.5, 30.0], "elements": "O O O Si O Si Si Si Si O O O Si O O Si O O Si O Si O O Si O Si O Si O Si O O O O O Si O O Si O Si O O O O O O Si O O O O O O O Si O Si Si Si Si O Si O O O O O Si O O O O Hf O Hf Hf O O O O O O O O O Hf Hf O O O Hf O Hf O O O O Hf O Hf O O O Hf O Hf Hf O O O O Hf Hf Hf O Hf Hf O Hf O O O Hf Hf Hf O O O Hf O Hf O O O O O O O O Hf O O O Ba Ba O O Cs O O Ba Ba Ba Cs O Ba O O", "tags": "101001111001011111000011000010001111110101010010000100011110101101010100221221221222211121211122222122112111212212211112111122121221112121111222111111111111111", "positions_angstrom": [[3.097, 5.593, 9.933], [8.64, 5.703, 7.615], [2.11, 9.757, 9.209], [5.654, 4.928, 6.805], [6.681, 10.021, 8.915], [5.348, 0.321, 8.679], [0.645, 3.858, 12.132], [3.805, 6.753, 10.994], [1.749, 4.934, 9.359], [6.353, 4.644, 8.252], [8.553, 8.902, 7.497], [1.259, 2.337, 12.372], [1.719, 0.686, 8.596], [11.018, 7.619, 16.278], [9.518, 3.667, 12.191], [9.424, 10.189, 11.444], [4.775, 0.862, 10.087], [0.527, 10.378, 11.734], [2.967, 1.622, 6.027], [2.766, 3.223, 5.716], [8.082, 9.222, 8.994], [2.188, 3.916, 8.085], [7.839, 7.873, 9.897], [1.594, 1.05, 11.444], [8.873, 7.211, 5.468], [7.969, 4.474, 8.462], [9.904, 9.843, 5.456], [2.728, 4.519, 6.67], [6.961, 4.165, 12.376], [0.227, 0.651, 5.997], [0.451, 7.987, 6.838], [4.494, 1.259, 5.534], [8.706, 6.158, 11.814], [9.143, 10.131, 9.826], [8.192, 4.352, 10.015], [3.352, 8.783, 8.852], [1.512, 1.595, 9.908], [6.838, 7.925, 12.45], [8.563, 2.838, 6.074], [4.747, 2.171, 12.329], [8.208, 5.837, 6.044], [8.646, 0.735, 12.3], [2.876, 1.287, 7.621], [5.503, 10.164, 12.419], [8.455, 3.114, 7.688], [5.592, 3.574, 5.94], [2.803, 7.036, 12.192], [9.53, 8.482, 6.284], [0.432, 0.506, 7.613], [6.58, 5.996, 5.997], [1.726, 0.815, 5.335], [4.86, 8.264, 14.22], [4.114, 5.325, 6.931], [0.811, 6.047, 8.624], [7.326, 1.817, 5.659], [8.065, 7.616, 11.496], [7.124, 9.65, 14.435], [4.518, 0.729, 11.73], [6.03, 8.947, 13.427], [1.43, 6.865, 7.372], [9.998, 8.296, 17.329], [1.761, 5.754, 6.221], [8.29, 4.58, 11.649], [0.957, 4.238, 10.562], [8.563, 4.352, 5.388], [5.195, 6.072, 11.237], [5.712, 1.647, 7.772], [4.391, 9.701, 8.0], [5.797, 2.002, 6.202], [9.285, 8.617, 11.946], [2.737, 7.598, 8.002], [9.898, 2.016, 5.693], [8.878, 3.834, 22.484], [10.352, 10.833, 23.869], [9.883, 8.935, 21.07], [10.354, 3.834, 23.869], [2.515, 9.083, 22.766], [3.833, 8.952, 18.535], [1.148, 5.582, 24.237], [3.628, 7.333, 22.481], [7.124, 1.054, 18.181], [6.349, 7.335, 22.287], [9.207, 2.085, 24.298], [3.956, 5.584, 24.295], [8.876, 7.337, 22.485], [2.322, 9.335, 20.646], [9.275, 1.886, 17.809], [5.473, 2.422, 17.451], [1.147, 9.084, 24.24], [8.468, 1.546, 15.958], [6.348, 10.834, 22.288], [5.692, 8.418, 19.048], [5.788, 1.065, 15.933], [9.202, 7.393, 20.041], [1.101, 3.833, 22.281], [6.396, 2.083, 24.244], [3.63, 3.834, 22.481], [9.207, 9.086, 24.298], [5.102, 3.832, 23.871], [10.344, 2.772, 19.738], [7.765, 2.085, 22.773], [3.954, 2.084, 24.294], [2.04, 4.0, 18.265], [2.318, 1.062, 15.574], [7.766, 5.584, 22.771], [8.316, 3.609, 18.162], [1.581, 3.731, 20.097], [10.985, 10.237, 20.161], [1.099, 10.832, 22.282], [7.483, 8.768, 20.221], [1.099, 7.334, 22.282], [9.208, 5.586, 24.297], [3.459, 10.737, 19.724], [7.763, 9.085, 22.774], [2.517, 5.582, 22.766], [10.22, 5.536, 20.058], [5.213, 4.944, 20.477], [2.348, 2.218, 17.143], [7.761, 2.261, 20.706], [5.099, 10.833, 23.872], [1.683, 11.125, 18.623], [4.064, 3.304, 16.482], [3.028, 5.237, 20.628], [7.376, 10.91, 20.066], [2.516, 2.084, 22.765], [10.352, 7.334, 23.869], [9.286, 10.92, 19.283], [6.396, 5.583, 24.242], [7.54, 5.572, 20.613], [5.099, 7.332, 23.872], [6.351, 3.833, 22.287], [7.339, 10.29, 16.324], [2.647, 2.079, 20.64], [6.335, 8.846, 17.278], [3.954, 9.084, 24.293], [4.037, 1.296, 18.082], [1.147, 2.084, 24.237], [5.431, 10.312, 19.924], [5.143, 6.529, 19.339], [10.769, 8.558, 18.797], [8.775, 4.008, 20.035], [3.627, 10.834, 22.482], [8.876, 10.835, 22.485], [6.395, 9.084, 24.246], [6.925, 1.927, 13.657], [3.834, 9.667, 16.023], [10.833, 2.456, 16.764], [4.037, 8.159, 10.138], [4.488, 5.35, 14.1], [2.956, 0.317, 11.87], [9.312, 9.644, 16.706], [5.127, 3.802, 10.484], [2.334, 6.886, 18.774], [0.795, 7.34, 13.432], [9.508, 5.057, 15.884], [1.073, 4.84, 13.28], [10.576, 11.439, 14.616], [5.465, 3.61, 19.199], [8.868, 7.286, 18.008]]}, "run_times": ["melt and quench of 2 cells with the learned potential PET-MAD, 64 runs (159 atoms): 1,975 to 6,452 s each on 4 vCPUs (AMD EPYC, Intel Xeon).", "r²SCAN relaxation, 127 runs (159 atoms): 155 to 1,009 s each on 16 vCPUs (AMD EPYC, Intel Xeon).", "HSE06 single point, 4 runs (159 atoms): 439 to 896 s each on 16 vCPUs (AMD EPYC, Intel Xeon).", "r²SCAN relaxation (159 atoms): 468 s on 16 vCPUs (AMD EPYC)."]}